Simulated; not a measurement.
{"material": "amorphous SiO₂/largely crystalline HfO₂ with an oxide layer of 75% V and 25% Be", "family": "dipole layers between amorphous silica and largely crystalline hafnia", "design": {"dopant": "Be", "codopant": "V", "share": 75}, "added_cations_1e14_per_cm2": {"Be": 1.81, "V": 5.44}, "method": "Learned potentials made this structure. NEP89 quenched the two films, and PET-MAD relaxed them, and then, with every mass set to 25 u, melted the middle of the stack at 5000 K, held it at 3200 K for 4.5 ps, cooled it to 1400 K in 9 ps and then to 100 K, and relaxed it. r²SCAN at 500 eV (PAW, Γ point, dipole correction) then relaxed it for up to 12 steps, towards 0.12 eV/Å. Atoms tagged 0 stayed where the potentials put them, and those tagged 2 moved as one body. The undoped stacks' and crystalline oxides' values were calculated beforehand in the DFT code, with the same PAW files. A threshold shift is the vacuum step of a blank, which is the same stack with a layer of HfO₂, less this stack's.", "check_against_measurements": "This method missed its check: for six elements, differences between mean shifts were 0.32 V off, where 0.25 was allowed and predicting no change gives 0.44. That supports a large change's direction, and not its size. The other quantities are unchecked. No measured shift was compared for Be. No measured shift was compared for V.", "limits": "There is no silicon channel, gate metal or fixed charge, and the layer was put at the interface by hand. The potentials have no explicit long-range electrostatics. PET-MAD's energies favour large dipoles more than r²SCAN's do, so it probably exaggerates differences between layers. The slab's free faces can set its gap. The melt's height is fixed by an assumed volume for each oxide, which the added thickness mostly repeats.", "note": "This is one small glass. Its step scatters from glass to glass by 0.6 to 1.2 V, depending on the layer, so only the mean of many is a prediction. A state's shares are as the DFT code divides it among the atoms, and another division would give other shares.", "zero_of_the_shifts": "The blank only adds HfO₂ to HfO₂, which should shift nothing, yet its vacuum step lies 0.26 ± 0.05 V from that of the stack with no layer, for an unknown cause. So the zero of these shifts is unsure by about that much, and those from the blank were mostly more negative than the measured ones.", "threshold_shift_of_all_cells_V": {"mean": 0.0, "standard_error": 0.072, "cells": 127, "mean_from_the_stack_with_no_layer": 0.265}, "r2SCAN": {"vacuum_step_hafnia_less_silica_eV": -1.415, "slab_gap_eV": 1.632, "highest_filled_state_shares": {"O": 0.94, "Si": 0.0, "Hf": 0.03, "Be": 0.01, "V": 0.01}, "lowest_empty_state_shares": {"O": 0.27, "Si": 0.0, "Hf": 0.01, "Be": 0.01, "V": 0.71}, "threshold_shift_V": -0.588, "largest_force_left_eV_per_angstrom": 0.07, "dopants": {"Be": {"effective_coordination_number": 3.4, "oxygen_bond_angstrom": 1.584, "share_of_its_oxygens_on_Si": 0.0, "share_of_its_oxygens_on_Hf": 0.57}, "V": {"effective_coordination_number": 3.63, "oxygen_bond_angstrom": 1.718, "share_of_its_oxygens_on_Si": 0.26, "share_of_its_oxygens_on_Hf": 0.35}}, "Si_O_Si_bridges": 44, "oxygens_on_one_Si": 8, "O_O_bonds": 0}, "structure_from_the_learned_potentials": {"cell_angstrom": [10.5, 10.5, 30.0], "elements": "O O Si O Si Si Si O O O O Si O O O O O O O Si O Si O Si O Si Si O O Si O Si O O O O O Si O O Si O Si Si O O Si O O O O Si Si O O O Si O Si O O O O O O O O Si O Si Si O Hf O O Hf O Hf O O Hf O Hf O O O O O Hf Hf O O Hf O O O O Hf O O Hf O O O O O O O Hf Hf O O O O Hf O Hf O Hf Hf O O Hf Hf Hf O O Hf O O Hf O Hf O O O O Hf O Hf O O O O Be O O O O V V O O O O V O V O O O O V O Be O O O V", "tags": "0111000110110110100101010110110110111100010001011111101100011000100111012211111112222121122112112121121111221221212222211222112122222111221121211111111111111111111111111", "positions_angstrom": [[1.367, 3.552, 9.163], [1.091, 5.328, 11.32], [6.863, 4.917, 9.661], [4.326, 4.681, 12.08], [2.68, 0.043, 7.367], [1.785, 3.06, 7.666], [7.221, 2.867, 6.051], [5.021, 9.904, 12.875], [8.917, 9.688, 11.149], [1.906, 1.447, 7.599], [6.6, 0.537, 11.263], [4.248, 8.559, 12.414], [5.672, 4.278, 8.754], [9.131, 7.866, 17.02], [5.122, 7.233, 12.69], [3.459, 10.0, 8.713], [3.101, 3.265, 13.902], [0.466, 3.497, 6.741], [2.461, 7.602, 8.693], [7.942, 2.178, 13.907], [6.526, 1.433, 5.65], [1.372, 8.574, 13.361], [8.234, 2.994, 7.403], [7.854, 0.107, 10.358], [9.153, 5.465, 6.674], [5.523, 5.777, 12.137], [8.701, 2.694, 10.909], [6.089, 9.77, 6.884], [8.618, 1.446, 9.886], [5.669, 0.845, 12.538], [8.081, 5.749, 8.992], [10.31, 8.925, 10.892], [10.18, 3.256, 10.956], [5.876, 3.805, 6.264], [2.832, 2.67, 16.776], [9.982, 7.336, 11.039], [6.112, 5.956, 10.648], [1.14, 3.821, 10.718], [10.291, 7.312, 7.987], [7.688, 7.738, 7.462], [4.943, 3.433, 7.575], [6.465, 1.494, 13.797], [8.811, 6.591, 7.794], [9.366, 3.856, 6.521], [3.839, 0.305, 6.22], [3.815, 8.523, 10.851], [5.399, 0.698, 6.616], [2.335, 3.034, 11.451], [9.31, 5.384, 12.77], [6.662, 5.194, 13.091], [2.963, 8.493, 13.358], [0.019, 6.252, 12.126], [8.084, 5.167, 13.822], [5.242, 8.067, 8.674], [7.557, 3.755, 10.536], [8.853, 1.222, 14.815], [3.756, 8.474, 9.245], [8.5, 3.417, 5.132], [6.584, 8.789, 8.051], [4.57, 1.96, 12.114], [0.73, 7.08, 13.324], [1.533, 9.385, 7.071], [3.312, 3.668, 7.364], [7.314, 9.8, 9.1], [8.489, 2.16, 12.402], [0.505, 9.265, 9.464], [5.182, 1.82, 7.807], [0.048, 7.741, 17.821], [8.126, 3.689, 14.477], [3.641, 3.251, 12.356], [1.046, 8.33, 8.25], [0.868, 9.362, 12.029], [8.469, 9.638, 23.334], [4.971, 0.574, 24.861], [5.025, 6.846, 20.885], [1.542, 10.494, 19.504], [1.368, 9.353, 21.194], [4.964, 5.402, 19.336], [8.348, 1.48, 17.618], [5.094, 9.317, 21.243], [10.265, 2.575, 20.748], [10.217, 5.506, 23.052], [1.465, 4.387, 23.338], [3.219, 0.25, 23.049], [3.218, 5.497, 23.043], [8.872, 9.118, 14.646], [10.219, 0.255, 23.041], [3.19, 3.897, 19.199], [1.446, 5.242, 19.465], [6.719, 6.973, 24.434], [1.467, 0.572, 24.862], [1.358, 6.786, 20.926], [5.034, 10.481, 19.609], [1.465, 3.014, 24.812], [2.074, 10.44, 17.344], [10.204, 6.496, 18.882], [4.964, 3.016, 24.816], [8.411, 5.184, 19.347], [3.217, 2.972, 22.856], [8.387, 1.601, 20.847], [6.614, 2.704, 20.815], [8.466, 5.826, 24.868], [6.761, 9.338, 19.202], [1.538, 4.039, 21.216], [10.238, 3.993, 19.386], [3.283, 9.305, 19.452], [10.218, 8.229, 22.855], [6.718, 8.227, 22.851], [6.8, 7.903, 20.67], [10.219, 6.976, 24.44], [4.968, 5.824, 24.857], [8.537, 6.773, 20.848], [10.219, 2.979, 22.854], [8.319, 4.107, 21.135], [3.219, 6.971, 24.431], [3.218, 8.223, 22.847], [10.22, 1.722, 24.436], [6.72, 0.254, 23.044], [6.719, 1.72, 24.439], [3.261, 2.704, 20.783], [6.544, 3.896, 19.176], [8.47, 0.572, 24.862], [1.468, 9.637, 23.333], [3.219, 1.72, 24.44], [10.181, 7.933, 20.794], [4.945, 4.12, 21.161], [8.468, 8.268, 24.808], [3.217, 7.834, 20.778], [4.968, 8.265, 24.805], [8.47, 3.014, 24.81], [4.968, 4.383, 23.337], [6.719, 5.502, 23.046], [8.469, 4.389, 23.34], [6.752, 6.448, 19.106], [1.836, 5.07, 17.471], [8.575, 9.358, 21.079], [1.471, 8.266, 24.806], [4.97, 9.637, 23.333], [4.901, 1.496, 21.054], [8.334, 0.317, 19.275], [1.47, 5.825, 24.863], [10.288, 1.009, 19.363], [6.713, 2.975, 22.859], [4.197, 7.801, 17.007], [3.102, 4.123, 17.573], [8.101, 6.395, 14.888], [0.928, 1.618, 14.886], [6.514, 1.399, 19.169], [3.458, 0.844, 15.253], [8.111, 7.998, 15.615], [3.429, 0.822, 17.18], [4.321, 5.157, 17.374], [1.427, 7.603, 17.09], [1.621, 1.515, 20.883], [2.992, 6.247, 15.238], [10.149, 0.083, 15.159], [3.397, 1.298, 18.959], [7.26, 2.841, 17.654], [10.112, 10.379, 16.712], [8.252, 4.275, 17.503], [0.034, 8.956, 18.972], [3.167, 6.457, 19.299], [3.029, 6.53, 16.785], [4.836, 10.305, 17.36], [5.239, 8.836, 16.768], [6.135, 2.718, 16.531], [6.609, 8.589, 16.069], [0.921, 9.443, 14.632], [2.477, 2.201, 15.108]]}, "structure_after_r2SCAN": {"cell_angstrom": [10.5, 10.5, 30.0], "elements": "O O Si O Si Si Si O O O O Si O O O O O O O Si O Si O Si O Si Si O O Si O Si O O O O O Si O O Si O Si Si O O Si O O O O Si Si O O O Si O Si O O O O O O O O Si O Si Si O Hf O O Hf O Hf O O Hf O Hf O O O O O Hf Hf O O Hf O O O O Hf O O Hf O O O O O O O Hf Hf O O O O Hf O Hf O Hf Hf O O Hf Hf Hf O O Hf O O Hf O Hf O O O O Hf O Hf O O O O Be O O O O V V O O O O V O V O O O O V O Be O O O V", "tags": "0111000110110110100101010110110110111100010001011111101100011000100111012211111112222121122112112121121111221221212222211222112122222111221121211111111111111111111111111", "positions_angstrom": [[1.367, 3.552, 9.163], [1.038, 5.268, 11.302], [6.88, 4.882, 9.682], [4.312, 4.588, 12.303], [2.68, 0.043, 7.367], [1.785, 3.06, 7.666], [7.221, 2.867, 6.051], [4.956, 9.843, 12.917], [8.918, 9.638, 11.155], [1.906, 1.447, 7.599], [6.593, 0.423, 11.314], [4.224, 8.487, 12.427], [5.672, 4.278, 8.754], [9.269, 7.517, 17.268], [5.108, 7.169, 12.701], [3.459, 10.0, 8.713], [3.187, 2.92, 14.083], [0.466, 3.497, 6.741], [2.461, 7.602, 8.693], [7.985, 2.039, 13.959], [6.526, 1.433, 5.65], [1.342, 8.471, 13.373], [8.234, 2.994, 7.403], [7.844, 0.06, 10.385], [9.153, 5.465, 6.674], [5.512, 5.685, 12.23], [8.722, 2.634, 10.946], [6.089, 9.77, 6.884], [8.586, 1.405, 9.913], [5.672, 0.755, 12.587], [8.081, 5.749, 8.992], [10.31, 8.88, 10.892], [10.234, 3.103, 10.996], [5.876, 3.805, 6.264], [2.962, 2.304, 17.091], [9.971, 7.289, 11.033], [6.083, 5.827, 10.724], [1.16, 3.749, 10.744], [10.291, 7.312, 7.987], [7.688, 7.738, 7.462], [4.943, 3.433, 7.575], [6.507, 1.346, 13.856], [8.811, 6.591, 7.794], [9.366, 3.856, 6.521], [3.839, 0.305, 6.22], [3.812, 8.495, 10.854], [5.399, 0.698, 6.616], [2.344, 3.019, 11.561], [9.276, 5.298, 12.773], [6.672, 5.167, 13.194], [2.928, 8.361, 13.354], [-0.028, 6.181, 12.119], [8.105, 5.05, 13.885], [5.242, 8.067, 8.674], [7.625, 3.736, 10.539], [8.937, 1.095, 14.856], [3.756, 8.474, 9.245], [8.5, 3.417, 5.132], [6.584, 8.789, 8.051], [4.613, 1.902, 12.146], [0.682, 6.99, 13.33], [1.533, 9.385, 7.071], [3.312, 3.668, 7.364], [7.314, 9.8, 9.1], [8.479, 2.086, 12.432], [0.505, 9.265, 9.464], [5.182, 1.82, 7.807], [0.107, 7.313, 18.177], [8.135, 3.56, 14.52], [3.64, 3.134, 12.514], [1.046, 8.33, 8.25], [0.846, 9.292, 12.059], [8.542, 9.145, 23.73], [5.044, 0.081, 25.257], [5.091, 6.379, 21.28], [1.6, 10.052, 19.878], [1.428, 8.894, 21.566], [5.031, 4.955, 19.721], [8.39, 0.947, 17.994], [5.149, 8.848, 21.615], [10.34, 2.121, 21.145], [10.29, 5.013, 23.448], [1.538, 3.894, 23.734], [3.292, -0.243, 23.445], [3.291, 5.005, 23.439], [8.85, 8.952, 14.98], [10.292, -0.238, 23.437], [3.261, 3.462, 19.579], [1.517, 4.801, 19.848], [6.792, 6.481, 24.83], [1.54, 0.079, 25.258], [1.408, 6.33, 21.298], [5.093, 10.031, 19.971], [1.538, 2.521, 25.208], [2.122, 10.048, 17.693], [10.243, 6.067, 19.221], [5.037, 2.523, 25.212], [8.472, 4.709, 19.734], [3.29, 2.479, 23.252], [8.455, 1.139, 21.252], [6.678, 2.244, 21.207], [8.539, 5.333, 25.264], [6.818, 8.884, 19.6], [1.621, 3.578, 21.605], [10.318, 3.56, 19.802], [3.341, 8.88, 19.833], [10.291, 7.736, 23.251], [6.791, 7.734, 23.247], [6.861, 7.433, 21.062], [10.292, 6.483, 24.836], [5.041, 5.332, 25.253], [8.614, 6.304, 21.242], [10.292, 2.486, 23.25], [8.384, 3.635, 21.525], [3.292, 6.478, 24.826], [3.291, 7.73, 23.243], [10.293, 1.229, 24.832], [6.793, -0.238, 23.44], [6.792, 1.227, 24.835], [3.331, 2.256, 21.166], [6.617, 3.437, 19.558], [8.543, 0.08, 25.258], [1.541, 9.144, 23.729], [3.292, 1.228, 24.836], [10.239, 7.479, 21.175], [5.016, 3.65, 21.551], [8.541, 7.775, 25.203], [3.286, 7.398, 21.163], [5.041, 7.773, 25.201], [8.543, 2.521, 25.205], [5.041, 3.89, 23.733], [6.792, 5.009, 23.442], [8.542, 3.896, 23.735], [6.825, 5.994, 19.503], [1.917, 4.658, 17.858], [8.643, 8.893, 21.475], [1.544, 7.773, 25.202], [5.043, 9.144, 23.729], [4.956, 1.024, 21.424], [8.403, -0.153, 19.705], [1.544, 5.332, 25.259], [10.346, 0.572, 19.756], [6.786, 2.483, 23.254], [4.264, 7.385, 17.346], [3.184, 3.715, 17.959], [8.213, 6.207, 15.025], [1.051, 1.408, 15.169], [6.592, 0.952, 19.558], [3.506, 0.47, 15.567], [8.202, 7.727, 15.899], [3.474, 0.427, 17.52], [4.392, 4.75, 17.76], [1.508, 7.194, 17.481], [1.7, 1.055, 21.26], [3.009, 5.827, 15.598], [10.185, -0.08, 15.325], [3.467, 0.889, 19.297], [7.335, 2.335, 18.046], [10.22, 10.212, 16.87], [8.355, 3.755, 17.915], [0.069, 8.534, 19.322], [3.241, 6.034, 19.694], [3.087, 6.116, 17.144], [4.89, 9.9, 17.703], [5.293, 8.435, 17.118], [6.251, 2.257, 16.881], [6.68, 8.185, 16.435], [0.902, 9.296, 14.681], [2.625, 1.891, 15.384]]}, "run_times": ["melt and quench of 2 cells with the learned potential PET-MAD, 64 runs (169 atoms): 3,076 to 5,686 s each on 4 vCPUs (AMD EPYC, Intel Xeon).", "r²SCAN relaxation, 127 runs (169 atoms): 107 to 1,197 s each on 16 vCPUs (AMD EPYC, Intel Xeon).", "HSE06 single point, 4 runs (169 atoms): 589 to 665 s each on 16 vCPUs (AMD EPYC)."]}